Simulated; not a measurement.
{"formula": "Tl3SnV2F9", "space_group": "P-3m1", "property": "orbital make-up of the electronic states", "method": {"name": "r²SCAN+U (U = 1 eV on V), with Löwdin's projections of the states", "program": "our DFT code", "known_error": "In our tests on eleven compounds of Cr to Ni, VASP's U, which acts on other orbitals than our DFT code's, gave the d states 1 to 9 points more of the valence edge, in one made the lowest empty state another band's, and moved the d states' centre up by up to 0.4 eV and the anion's p down by up to 0.6 in the five where those were compared, while another choice of orbitals often changes a share by 10 to 60% of itself."}, "notes": ["Our DFT code projects the states on free atoms' orbitals, made orthogonal by Löwdin's method, and our own script averages over energy, so counts and shares are approximate.", "A shell's centre is the mean energy of the middle 80% of its filled states, over all its element's atoms, and its marks are the means around their 10% and 90% points. Its count includes its share of the bonds, so a formally empty shell has one too.", "What a shell has below the lowest energy that is counted, as in the 2s bands of N, O and F, is left out, so its count can be short.", "Energies are from the valence-band top, and states are counted down to −12 eV, or −17 for Tl 6s and Sn 5s. A shell may have gaps between its marks, so its centre is a mean and needn't be a level. Weight in a distant band can pull a mark far out, and the centre too.", "The U lowers the filled states of the shell that it acts on and raises the empty ones, so these figures depend on its size.", "The shares of the highest filled and the lowest empty state are means over any states that are degenerate with them. Those within 0.3 eV can differ, since a flatter band nearby can outweigh that state.", "The rest of the states lies in shells that aren't named, such as most elements' outer s, or in no orbital, as between the atoms. Most metals' empty p shells aren't projected on, so their neighbours' counts and shares take in part of that weight.", "These states are calculated without spin–orbit coupling, which would split Sn 5p and Tl 6p.", "The remaining notes are on the crystal's structure and ground state.", "In our tests on five chlorides and bromides, the gap in r²SCAN with a U was up to 1.5 eV too narrow. We have tested no fluoride, whose gap may be several eV too narrow.", "With spin–orbit coupling a gap in r²SCAN+U is usually too narrow, so it needn't be nearer the real one than the gap without.", "r²SCAN+U can choose the wrong magnetic order, or give one to a crystal that really has none."], "values": {"filled_shells": {"Tl 6s": {"electrons_per_atom": 1.9, "centre_eV": -5.46, "lower_mark_eV": -7.7, "upper_mark_eV": -3.8}, "Tl 6p": {"electrons_per_atom": 0.5, "centre_eV": -6.2, "lower_mark_eV": -7.5, "upper_mark_eV": -3.6}, "Sn 5s": {"electrons_per_atom": 1.8, "centre_eV": -5.19, "lower_mark_eV": -9.1, "upper_mark_eV": -2.2}, "Sn 5p": {"electrons_per_atom": 0.7, "centre_eV": -7.14, "lower_mark_eV": -7.7, "upper_mark_eV": -6.1}, "V 3d": {"electrons_per_atom": 3.4, "centre_eV": -0.72, "lower_mark_eV": -6.6, "upper_mark_eV": 0.0}, "F 2p": {"electrons_per_atom": 5.6, "centre_eV": -6.05, "lower_mark_eV": -7.4, "upper_mark_eV": -4.8}}, "shares_within_0.3_eV_of_the_valence_band_top_percent": {"V 3d": 91, "F 2p": 8, "Tl 6p": 1}, "shares_within_0.3_eV_of_the_conduction_band_bottom_percent": {"Tl 6p": 65, "Sn 5p": 14, "F 2p": 7, "V 3d": 2, "Tl 6s": 1, "Sn 5s": 1, "the rest": 11}, "shares_of_the_highest_filled_state_percent": {"V 3d": 91, "F 2p": 9}, "shares_of_the_lowest_empty_state_percent": {"Tl 6p": 65, "Sn 5p": 14, "F 2p": 7, "V 3d": 2, "the rest": 11}}, "structure": {"cell": {"a": 6.077, "c": 7.689}, "sites": [["Tl", "1a", 0, 0, 0], ["Tl", "2d", "1/3", "2/3", 0.3051], ["Sn", "1b", 0, 0, 0.5], ["V", "2d", "1/3", "2/3", 0.8479], ["F", "3e", 0.5, 0, 0], ["F", "6i", 0.1735, 0.8265, 0.6931]], "relaxed_in": "r²SCAN+U (U = 1 eV on V)", "starting_structure": "a calculated one from the Alexandria database"}, "ground_state": {"method": "r²SCAN+U", "program": "our DFT code", "energy_above_hull_meV_per_atom": 90, "magnetic_order": "antiferromagnetic"}, "run_times": {"this_property": ["Our DFT code, r²SCAN+U single point with density of states (15 atoms, 100 k-points, 968-point k-mesh for the density of states, spin-polarised): 78 s on 16 vCPUs (Intel Xeon)."]}}